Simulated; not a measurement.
{"formula": "Bi2GeS4", "space_group": "R-3m", "property": "effective masses", "method": {"name": "r²SCAN+rVV10 without spin–orbit coupling or phonons, as the bare bands' conductivity masses, averaged over each edge's carriers at 300 K", "program": "The DFT code and BoltzTraP2 26.3.1", "known_error": "Without spin–orbit coupling, masses in compounds of Tl, Pb, Bi, Po or At can be far off, and in our tests on two lead chalcogenides were about four times the measured ones or more."}, "notes": ["A carrier's mass is the harmonic mean over directions.", "The distance to the next band is the least at one k-point, among the states within 0.1 eV of the edge.", "Spin–orbit coupling on its heavy atoms can change the masses markedly.", "Coordinates of k are in the reciprocal axes of the conventional cell.", "The remaining notes are on the crystal's structure and ground state.", "The ground state's two gaps alone don't show whether spin–orbit coupling has inverted the bands.", "Without spin–orbit coupling, the gap in r²SCAN+rVV10 of a compound of Pb, Bi or Po can be far wider than the real one, as it is in PbTe and Bi₂Te₃.", "With spin–orbit coupling a gap in r²SCAN+rVV10 is usually too narrow, unless the bands are inverted, so it needn't be nearer the real one than the gap without."], "caution": "Some of these results are doubtful; see the notes after them.", "structure": {"cell": {"a": 3.959, "c": 37.549}, "sites": [["Bi", "6c", 0, 0, 0.4238], ["Ge", "3a", 0, 0, 0], ["S", "6c", 0, 0, 0.1294], ["S", "6c", 0, 0, 0.2936]], "relaxed_in": "r²SCAN+rVV10", "starting_structure": "a calculated one, made by putting other elements into a structure from the Materials Project or the Crystallography Open Database and relaxing it with the learned potential PET-OMat"}, "values": {"electron_mass_mₑ": 0.27, "electron_masses_by_direction_mₑ": {"in the ab plane": 0.18, "along c": 9.3}, "electron_density_of_states_mass_mₑ": 0.48, "effective_density_of_conduction_states_at_300_K_per_cm3": 8.4e+18, "conduction_bottom_at": "zone-boundary point k = (0, 0, 1.5)", "distance_to_the_next_conduction_band_eV": 0.77, "hole_mass_mₑ": 0.53, "hole_masses_by_direction_mₑ": {"in the ab plane": 0.63, "along c": 0.4}, "hole_density_of_states_mass_mₑ": 1.7, "effective_density_of_valence_states_at_300_K_per_cm3": 5.7e+19, "valence_top_at": "near k = (0, 0.32, 1.32)", "distance_to_the_next_valence_band_eV": 0.6}, "ground_state": {"method": "r²SCAN+rVV10", "program": "dft", "energy_above_hull_meV_per_atom": 68, "magnetic_order": "none"}, "notes_on_the_results": {"notes": ["HSE06 puts the valence top at zone-boundary point k = (0, 0, 1.5), so the holes' masses may differ from these.", "The remaining notes are on the crystal's structure and ground state.", "Another structure of this formula, one built by analogy with a form of PbBi₂S₄, in space group Pnma, lies 9 meV per atom below the crystal."]}, "run_times": {"this_property": ["r²SCAN+rVV10 single point with band energies, 3 runs (7 atoms, 64 k-points): from 6 s (bands at 1 k-point) to 14 s (bands at 124 k-points) on 4 vCPUs (AMD EPYC), summing to 29 s.", "r²SCAN+rVV10 single point with band energies, 4 runs (7 atoms, 64 k-points): from 5 s (bands at 269 k-points) to 10 s (bands at 320 k-points) on 16 vCPUs, summing to 31 s.", "BoltzTraP2, band interpolation and Boltzmann transport (7 atoms, 3 bands, 658 irreducible k-points): 32 s on 4 vCPUs (AMD EPYC).", "Together these used 12 vCPU-minutes."]}}